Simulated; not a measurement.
{"formula": "CaZrO3", "space_group": "Pnma", "property": "core-level shift in X-ray photoemission", "of": {"line": "Zr 3d", "reference": "zirconium, in space group 194"}, "method": {"name": "r²SCAN without spin–orbit coupling, with a core electron taken out of one atom in a supercell of 80 atoms, and the valence electrons relaxed (ΔSCF). Our own script subtracts the reference crystal's result", "program": "VASP 6.6.1, with our DFT code and pydefect 0.10.1 for a charged supercell's images", "known_error": "In our tests on 16 lines of oxides with a gap, 11 shifts were 0.4 to 1.5 eV above the measured ones, by 1.1 on average, and the others, which were Ti's and those of the narrow-gap Bi₂O₂Se, were up to 0.8 below them."}, "notes": ["The hole leaves the supercell charged. The screening part includes a correction of +0.48 eV for its periodic images, with the electrons' permittivity of 4.2 to 4.3 that our DFT code gives in r²SCAN.", "Counted from the valence band's top, as the known error's measurements of such crystals are too, a shift tells as much of that top as of the atom's charge. Counted from the Fermi level, as most spectra are, the line would lie higher by up to that top's real distance from the conduction band. The top is r²SCAN's, whose error differs between kinds of state, so a small shift between two crystals with unlike tops may be the functional's.", "A positive shift is a higher binding energy than the reference's. The initial-state part is from the level's depth in the ground state, and the screening part is positive where the hole is screened less well than in the reference. Satellites, vibrations and surfaces are left out.", "The level's depth is from the crystal's own cell, and the screening part from two runs of the supercell with the same settings, with the hole and without. There the hole's atom is a species of its own, and the others may have softer PAW files.", "The reference was calculated at its measured structure.", "The remaining notes are on the crystal's structure and ground state.", "The gap in r²SCAN is typically 20 to 30% too narrow, by our tests."], "caution": "The crystal's structure or ground state is in some doubt; see the notes after the results.", "values": {"binding_energy_from_the_valence_band_top_eV": 178.88, "binding_energy_shift_eV": 0.08, "initial_state_part_eV": -2.13, "screening_part_eV": 2.22, "counted_from": "the valence band's top", "reference_counted_from": "the Fermi level"}, "structure": {"cell": {"a": 5.771, "b": 8.013, "c": 5.579}, "sites": [["Ca", "4c", 0.0516, 0.25, 0.4862], ["Zr", "4a", 0, 0, 0], ["O", "4c", 0.4583, 0.25, 0.6078], ["O", "8d", 0.2002, 0.5573, 0.6975]], "relaxed_in": "r²SCAN", "starting_structure": "a measured one from the Crystallography Open Database"}, "ground_state": {"method": "r²SCAN", "program": "our DFT code", "energy_above_hull_meV_per_atom": 0, "magnetic_order": "none"}, "notes_on_the_results": {"notes": ["The remaining notes are on the crystal's structure and ground state.", "Learned potentials relaxed some other structures of this formula and put them higher, and DFT didn't calculate them, so one may still be lower."]}, "run_times": {"this_property": ["Our DFT code, r²SCAN DFPT permittivity and Born charges with their ground state (20 atoms, 36 k-points, further k-points of its own for the field's response): 13 s on 16 vCPUs (AMD EPYC).", "pydefect, image-charge correction: 2 s on 4 vCPUs (AMD EPYC).", "Its runs, timed or not, include those on its reference."]}}